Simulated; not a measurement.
{"formula": "Ho5Ga3", "space_group": "P6_3/mcm", "property": "phonon-limited electrical resistivity", "method": {"name": "An attempt at harmonic phonons and their coupling to the electrons by linear response in r²SCAN, without spin–orbit coupling", "program": "our DFT code", "known_error": "In our tests, several metals that have been made had an imaginary phonon in PBEsol, and of the 48 that didn't, three had one in r²SCAN."}, "notes": ["The run wasn't on the structure given, but on the one to which it relaxes again in r²SCAN without moments.", "The remaining notes are on the crystal's structure and ground state.", "A real form can lie above another if it is made at high pressure or temperature. DFT can also misrank two forms, as r²SCAN puts rutile above anatase, and hcp Co above bcc.", "Ho is calculated as trivalent, with its 4f electrons held in the core, so their moment and levels are left out. Its PAW file is pslibrary's, regenerated with an added f projector that was set by agreement with VASP."], "caution": "The crystal's structure or ground state is in some doubt; see the notes after the results.", "structure": {"cell": {"a": 8.529, "c": 6.503}, "sites": [["Ho", "4d", "1/3", "2/3", 0], ["Ho", "6g", 0.2539, 0, 0.25], ["Ga", "6g", 0.6064, 0, 0.25]], "relaxed_in": "r²SCAN", "starting_structure": "a calculated one from the Materials Project"}, "values": {"resistivity_300K_microohm_cm": null}, "ground_state": {"method": "r²SCAN", "program": "our DFT code", "energy_above_hull_meV_per_atom": 33, "magnetic_order_without_4f_moments": "ferromagnetic", "kind_of_order_is_decided_in_this_method": false}, "notes_on_the_results": {"notes": ["No value is given. The ground state has moments, which a run in PBEsol didn't keep, and this calculation is of the crystal without them.", "In r²SCAN it has an imaginary harmonic phonon, of 5.5i meV at Γ. The crystal may distort, or be held by its atoms' own motion, or the functional may be wrong. Over the two modes of that frequency, Ga has 56% of the atoms' mean square displacement and Ho 44%. That displacement is 67% along c and 33% in the plane of a and b. Of the mean square motion between Ga and its nearest neighbours (Ho), 1% is along the bonds and the rest across them.", "The remaining notes are on the crystal's structure and ground state.", "Another structure of this formula, one from the Materials Project in space group P4/ncc, lies 23 meV per atom below the crystal.", "The magnetic order is undecided, since a rougher run with opposed spins, which are slight within the atomic spheres, ended near or below parallel spins and wasn't followed up. DFT often gives a metal weak moments, outside its 4f shells, that the real one lacks, so this one's may not be real. In the real crystal, ordered 4f spins can induce such weak moments, and set their order."]}, "run_times": {"this_property": ["Our DFT code, r²SCAN single point, 2 runs (16 atoms): 20 s (36 k-points) and 50 s (288 k-points) on 4 vCPUs (Intel Xeon).", "Our DFT code, r²SCAN relaxation (16 atoms, 150 k-points, 5 steps): 17 s on 16 vCPUs (Intel Xeon).", "Our DFT code, r²SCAN DFPT electron–phonon coupling with its ground state, Boltzmann resistivity and Eliashberg equations, stopped early after an imaginary phonon (16 atoms, 6×6×6 k-mesh, 2×2×2 q-mesh): 9.8 min on 60 vCPUs (Intel Xeon).", "Together these used 9.9 vCPU-hours."]}}